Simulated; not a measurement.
{"formula": "InTiNbO6", "space_group": "P-31c", "property": "infrared spectrum", "method": {"name": "r²SCAN, from the harmonic vibrations at Γ and the Born charges", "program": "dft", "known_error": "In our tests of r²SCAN on 200 measured infrared and Raman lines of 41 crystals, half of the frequencies were within 1.6% and nine in ten within 7%, soft ones worst, but no intensity was compared with a measurement."}, "notes": ["By symmetry, the optical modes are 3A1g + 8Eg, seen in Raman spectra alone; 5A2u + 9Eu, seen in infrared spectra alone; and 4A1u + 5A2g, seen in neither.", "Only a few kinds of bond are examined in naming a mode's motion, so it may also stretch others.", "The lines are at their harmonic, transverse frequencies, and a negative one is imaginary. Stability away from Γ wasn't calculated. Intensities are areas, averaged over directions and for a mole of the formula as it's written. A relative one has the largest as 100, and is null where symmetry forbids the line. Brackets give the direction of the field that is absorbed. Only the main shares of the kinetic energy are given.", "The remaining notes are on the crystal's structure and ground state.", "In a wide-gap oxide of Ti, V, Nb, Ta, Mo or W, the gap in r²SCAN is typically 0 to 15% below the measured edge of absorption, by our tests."], "caution": "Some of these results are doubtful; see the notes after them.", "values": {"infrared_active_lines": 14, "strongest_line_cm-1": null, "as_calculated_for_the_unstable_structure": {"strongest_line_cm-1": 207, "its_intensity_km_per_mol": 4664, "total_intensity_km_per_mol": 13536, "highest_polar_longitudinal_frequency_cm-1": 748, "lines": [{"frequency_cm-1": -80, "symmetry": "A2g", "relative_intensity": null, "raman_active": false, "kinetic_energy": "Nb 55%, Ti 45%"}, {"frequency_cm-1": -67, "symmetry": "A2u (∥ c)", "relative_intensity": 0, "raman_active": false, "kinetic_energy": "Ti 52%, Nb 46%"}, {"frequency_cm-1": 120, "symmetry": "Eg", "relative_intensity": null, "raman_active": true, "kinetic_energy": "Nb 43%, O 35%, Ti 21%"}, {"frequency_cm-1": 138, "symmetry": "Eu (⊥ c)", "relative_intensity": 2, "raman_active": false, "kinetic_energy": "In 91%"}, {"frequency_cm-1": 163, "symmetry": "A2u (∥ c)", "relative_intensity": 9, "raman_active": false, "kinetic_energy": "In 56%, O 38%"}, {"frequency_cm-1": 177, "symmetry": "A2g", "relative_intensity": null, "raman_active": false, "kinetic_energy": "O 40%, Ti 31%, Nb 29%"}, {"frequency_cm-1": 194, "symmetry": "Eu (⊥ c)", "relative_intensity": 53, "raman_active": false, "kinetic_energy": "In 58%, O 37%"}, {"frequency_cm-1": 199, "symmetry": "A1u", "relative_intensity": null, "raman_active": false, "kinetic_energy": "In 98%"}, {"frequency_cm-1": 207, "symmetry": "Eu (⊥ c)", "relative_intensity": 100, "raman_active": false, "kinetic_energy": "O 47%, Nb 32%"}, {"frequency_cm-1": 214, "symmetry": "Eg", "relative_intensity": null, "raman_active": true, "kinetic_energy": "O 68%, Nb 20%"}, {"frequency_cm-1": 227, "symmetry": "Eu (⊥ c)", "relative_intensity": 25, "raman_active": false, "kinetic_energy": "O 83%"}, {"frequency_cm-1": 264, "symmetry": "Eg", "relative_intensity": null, "raman_active": true, "kinetic_energy": "O 92%"}, {"frequency_cm-1": 321, "symmetry": "A2u (∥ c)", "relative_intensity": 0, "raman_active": false, "kinetic_energy": "O 64%, Ti 15%"}, {"frequency_cm-1": 346, "symmetry": "A2g", "relative_intensity": null, "raman_active": false, "kinetic_energy": "O 83%"}, {"frequency_cm-1": 371, "symmetry": "A1u", "relative_intensity": null, "raman_active": false, "kinetic_energy": "O 100%"}, {"frequency_cm-1": 384, "symmetry": "Eu (⊥ c)", "relative_intensity": 9, "raman_active": false, "kinetic_energy": "Ti 57%, Nb 27%"}, {"frequency_cm-1": 387, "symmetry": "Eg", "relative_intensity": null, "raman_active": true, "kinetic_energy": "Ti 56%, Nb 31%"}, {"frequency_cm-1": 399, "symmetry": "A1g", "relative_intensity": null, "raman_active": true, "kinetic_energy": "O 100%"}, {"frequency_cm-1": 409, "symmetry": "A2g", "relative_intensity": null, "raman_active": false, "kinetic_energy": "O 100%", "motion": "stretches Ti–O and Nb–O"}, {"frequency_cm-1": 409, "symmetry": "Eu (⊥ c)", "relative_intensity": 37, "raman_active": false, "kinetic_energy": "O 93%"}, {"frequency_cm-1": 423, "symmetry": "A2u (∥ c)", "relative_intensity": 2, "raman_active": false, "kinetic_energy": "O 99%", "motion": "stretches Ti–O"}, {"frequency_cm-1": 433, "symmetry": "Eg", "relative_intensity": null, "raman_active": true, "kinetic_energy": "O 98%", "motion": "stretches Ti–O"}, {"frequency_cm-1": 451, "symmetry": "Eg", "relative_intensity": null, "raman_active": true, "kinetic_energy": "O 99%"}, {"frequency_cm-1": 463, "symmetry": "Eu (⊥ c)", "relative_intensity": 0, "raman_active": false, "kinetic_energy": "O 99%", "motion": "stretches Ti–O"}, {"frequency_cm-1": 514, "symmetry": "Eg", "relative_intensity": null, "raman_active": true, "kinetic_energy": "O 98%", "motion": "stretches Nb–O"}, {"frequency_cm-1": 537, "symmetry": "A2u (∥ c)", "relative_intensity": 41, "raman_active": false, "kinetic_energy": "O 70%, Ti 17%", "motion": "stretches Nb–O"}, {"frequency_cm-1": 562, "symmetry": "Eu (⊥ c)", "relative_intensity": 10, "raman_active": false, "kinetic_energy": "O 98%", "motion": "stretches Nb–O"}, {"frequency_cm-1": 578, "symmetry": "Eg", "relative_intensity": null, "raman_active": true, "kinetic_energy": "O 96%", "motion": "stretches Nb–O"}, {"frequency_cm-1": 618, "symmetry": "Eu (⊥ c)", "relative_intensity": 2, "raman_active": false, "kinetic_energy": "O 96%", "motion": "stretches Nb–O"}, {"frequency_cm-1": 657, "symmetry": "A1g", "relative_intensity": null, "raman_active": true, "kinetic_energy": "O 100%", "motion": "stretches Ti–O"}, {"frequency_cm-1": 660, "symmetry": "A1u", "relative_intensity": null, "raman_active": false, "kinetic_energy": "O 99%", "motion": "stretches Ti–O"}, {"frequency_cm-1": 735, "symmetry": "A1u", "relative_intensity": null, "raman_active": false, "kinetic_energy": "O 99%", "motion": "stretches Nb–O"}, {"frequency_cm-1": 735, "symmetry": "A2g", "relative_intensity": null, "raman_active": false, "kinetic_energy": "O 77%", "motion": "stretches Nb–O and Ti–O"}, {"frequency_cm-1": 740, "symmetry": "A1g", "relative_intensity": null, "raman_active": true, "kinetic_energy": "O 100%", "motion": "stretches Nb–O"}]}}, "structure": {"cell": {"a": 5.138, "c": 9.151}, "sites": [["In", "2b", 0, 0, 0], ["Ti", "2c", "1/3", "2/3", 0.25], ["Nb", "2d", "2/3", "1/3", 0.25], ["O", "12i", 0.0037, 0.3544, 0.1351]], "relaxed_in": "r²SCAN", "starting_structure": "a calculated one from the Alexandria database"}, "ground_state": {"method": "r²SCAN", "program": "dft", "energy_above_hull_meV_per_atom": 43, "magnetic_order": "none"}, "notes_on_the_results": {"notes": ["No line or strength counts as a value, since the structure is unstable.", "The Born charges, as means over directions and each element's atoms, are 4.13 for In, 5.48 for Ti, 6.72 for Nb and −2.72 for O. A line's dipole needn't follow from the mean Born charges, since their principal values run from 3.29 to 6.58 for Ti, from 4.34 to 7.91 for Nb and from −3.96 to −1.18 for O.", "An imaginary frequency means that in r²SCAN the crystal would distort along that vibration. Moving the atoms along the vibration at 80i cm⁻¹ would lower the space group to P-3."]}, "run_times": {"this_property": ["r²SCAN DFPT Γ-point phonons, permittivity and Born charges with their ground state (18 atoms, 48 k-points, further k-points of its own for the field's response): 34 s on 16 vCPUs (AMD EPYC)."]}}